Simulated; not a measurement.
{"formula": "Ni2Cu3Ga8", "space_group": "Cmmm", "property": "relaxed structure and formation energy", "method": {"name": "r²SCAN", "program": "dft", "known_error": "On alloys and other crystals with few anions or none in our tests, it missed measured formation enthalpies by 0.05 eV per atom and volumes by 1.5% on average. Its competing phases and elements may have used any of our builds. Put on one zero, their energies agreed within 0.13 meV per atom in nine of ten, but about one magnetic run in fifty ended in another state."}, "notes": ["A learned potential took the relaxation's first steps, and DFT finished it. No distortion of lower symmetry was looked for, except any that an order of spins or orbitals brings, so the crystal may be unstable against one.", "The hull is built from a list of measured and predicted phases of these elements, in the same method. Most of those were relaxed by a learned potential and then loosely by DFT, which in a few left the potential's cell as it was.", "In our tests the cohesive energies of 22 transition metals missed by 0.4 eV per atom on average, and a compound carries its elements' errors in proportion.", "The states at the Fermi level are averaged over about 0.1 eV.", "A label such as Cu1 counts that element's sites, in the structure's order.", "The formation energy is relative to ferromagnetic fcc Ni, fcc Cu and α-Ga.", "Our list of phases has no other structure of this formula, so none was compared."], "structure": {"cell": {"a": 8.053, "b": 11.64, "c": 4.021}, "sites": [["Ni", "4i", 0, 0.2508, 0], ["Cu", "2a", 0, 0, 0], ["Cu", "4h", 0.2439, 0, 0.5], ["Ga", "4j", 0, 0.1409, 0.5], ["Ga", "4j", 0, 0.3752, 0.5], ["Ga", "8p", 0.2427, 0.3666, 0]], "relaxed_in": "r²SCAN", "before_relaxation": {"source": "a calculated one from the Alexandria database", "space_group": "Cmmm", "cell": {"a": 8.154, "b": 11.907, "c": 4.058}, "sites": [["Ni", "4i", 0, 0.2568, 0], ["Cu", "2a", 0, 0, 0], ["Cu", "4h", 0.2372, 0, 0.5], ["Ga", "4j", 0, 0.1458, 0.5], ["Ga", "4j", 0, 0.38, 0.5], ["Ga", "8p", 0.2466, 0.366, 0]]}}, "values": {"formation_energy_eV_per_atom": -0.198, "energy_above_hull_meV_per_atom": 30, "cohesive_energy_eV_per_atom": 3.56, "band_gap_eV": 0.0, "states_at_fermi_level_per_eV_per_atom": 0.28, "unenhanced_sommerfeld_coefficient_mJ_per_K2_per_mol_of_atoms": 0.65, "density_g_per_cm3": 7.63, "volume_Å3_per_atom": 14.5, "magnetic_order": "none", "dimensions_of_bonding": 3, "is_polar": false, "nearest_neighbours_Å": {"Ni–Ga": 2.37, "Cu–Ga": 2.52}, "neighbours": {"Ni": "8 Ga (2 at 2.37, 2 at 2.38 and 4 at 2.48 Å) and 1 Cu at 2.92 Å", "Cu1": "8 Ga at 2.59 Å, 4 Cu at 2.81 Å and 2 Ni at 2.92 Å", "Cu2": "8 Ga (2 at 2.52, 4 at 2.54 and 2 at 2.56 Å) and 2 Cu at 2.81 Å", "Ga1": "2 Ni at 2.38 Å, 4 Cu (2 at 2.56 and 2 at 2.59 Å) and 5 Ga (1 at 2.73 and 4 at 2.89 Å)", "Ga2": "2 Ni at 2.48 Å, 2 Cu at 2.52 Å and 6 Ga (1 at 2.73, 4 at 2.81 and 1 at 2.90 Å)", "Ga3": "2 Ni at 2.37 and 2.48 Å, 3 Cu (2 at 2.54 and 1 at 2.59 Å) and 5 Ga (1 at 2.72, 2 at 2.81 and 2 at 2.89 Å)"}, "lowest_mixture_of_other_formulas": [{"formula": "Ni3Ga7", "space_group": "R-3m", "share_of_atoms": 0.513, "formation_energy_eV_per_atom": -0.337, "structure_is_from": "our own calculations"}, {"formula": "CuGa", "space_group": "C2/m", "share_of_atoms": 0.41, "formation_energy_eV_per_atom": -0.116, "structure_is_from": "our own calculations"}, {"formula": "CuGa2", "space_group": "Fm-3m", "share_of_atoms": 0.077, "formation_energy_eV_per_atom": -0.099, "structure_is_by_analogy": true}], "energy_above_that_mixture_meV_per_atom": 30}, "notes_on_the_results": {"notes": ["The CuGa₂ in the mixture lies 21 meV per atom below a measured form, which is in space group P4/mmm (COD 1524302).", "The relaxed crystal is itself among the listed phases, one from Alexandria.", "No lower state came from starting with parallel or opposed spins."]}, "run_times": {"relaxation_and_ground_state": ["The learned potential PET-OMat, first guess at the structure, which DFT may not use (13 atoms): 7 s on 4 vCPUs (AMD EPYC).", "r²SCAN single point, 7 runs (13 atoms): from 14 s (180 k-points, light settings) to 37 s (180 k-points, spin-polarised, light settings) on 4 vCPUs (AMD EPYC), summing to 2.7 min.", "r²SCAN single point, 5 runs: from 13 s (13 atoms, 540 k-points) to 21 s (26 atoms, 108 k-points, spin-polarised, light settings) on 16 vCPUs (AMD EPYC), summing to 94 s.", "r²SCAN relaxation, 2 runs (13 atoms): 13 s (224 k-points, 6 steps) and 31 s (540 k-points, 8 steps) on 16 vCPUs (AMD EPYC).", "r²SCAN single point with band energies (13 atoms, 250 k-points, bands at 185 k-points): 17 s on 16 vCPUs (AMD EPYC).", "Together these used 52 vCPU-minutes."]}}